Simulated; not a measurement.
{"formula": "Cs2Hg3I8·H2O", "space_group": "Cm", "property": "refractive index and optical absorption", "method": {"name": "r²SCAN with spin–orbit coupling, by independent particles, with the shift that would give HSE06's gap without the coupling, and without excitons, local fields or phonons", "program": "dft", "known_error": "In our tests it missed 15 measured gaps of compounds of Tl, Pb or Bi by 0.4 eV on average, mostly too low, and eight refractive indices were 4% too high."}, "notes": ["Each transition is smeared by 0.1 eV, which limits how well an onset is placed.", "The onsets share the error of HSE06's gap. In our tests on 150 semiconductors to which it gave 1 to 4 eV, HSE06 missed the measured gap by 0.3 eV on average, and was up to about 1 eV too narrow in ionic ones.", "The remaining notes are on the crystal's structure and ground state.", "The gap of a halide in r²SCAN+rVV10 is typically 25 to 35% too narrow, by our tests.", "With spin–orbit coupling a gap in r²SCAN+rVV10 is usually too narrow, so it needn't be nearer the real one than the gap without."], "structure": {"cell": {"a": 7.401, "b": 21.71, "c": 7.627, "beta": 107.65}, "sites": [["Cs", "4b", 0, 0.1235, 0], ["Hg", "2a", 0.2378, 0, 0.5642], ["Hg", "4b", 0.3556, 0.1955, 0.6394], ["O", "2a", 0.8173, 0, 0.8069], ["H", "2a", 0.6923, 0, 0.8232], ["H", "2a", 0.7929, 0, 0.6747], ["I", "2a", 0.3709, 0, 0.9392], ["I", "2a", 0.8806, 0, 0.3261], ["I", "4b", 0.0091, 0.3045, 1.0119], ["I", "4b", 0.4544, 0.0976, 0.444], ["I", "4b", 0.4495, 0.3103, 0.4946]], "relaxed_in": "r²SCAN+rVV10", "starting_structure": "a measured one from the Crystallography Open Database"}, "values": {"refractive_index_at_long_wavelengths": 2.13, "electronic_permittivity": 4.52, "refractive_index_at_589_nm": 2.32, "refractive_index_at_589_nm_by_polarisation": {"along b": 2.25, "at 26° from a": 2.3, "at 43° from c": 2.42}, "birefringence_at_long_wavelengths": 0.131, "birefringence_at_589_nm": 0.168, "abbe_number": null, "onset_of_direct_absorption_at_1_per_μm_eV": 2.38, "onset_above_band_gap_eV": 0.1, "onset_of_direct_absorption_at_10_per_μm_eV": 2.98, "direct_absorption_at_589_nm_per_μm": 0, "efficiency_of_an_ideal_solar_cell_0.5_μm_thick_by_direct_absorption_percent": 14.8}, "ground_state": {"method": "r²SCAN+rVV10", "program": "dft", "energy_above_hull_meV_per_atom": 0, "magnetic_order": "none"}, "notes_on_the_results": {"notes": ["Every transition is moved up by 0.55 eV, which without the coupling would make the least direct gap 2.57 eV, as in HSE06. The coupling narrows r²SCAN's least direct gap by 0.29 eV, to 1.73 eV, which the shift makes 2.28 eV. It narrows r²SCAN's band gap by 0.29 eV, and the same change turns the 2.57 eV in HSE06 into 2.28 eV.", "The polarisations' onsets lie close together: their spread, from where one reaches 1 per μm to where all do, is 0.06 eV.", "Up to 9 eV, the mean ε₂, smoothed, has peaks of 3.8 at 3.8 eV and 5.2 at 7.3 eV.", "The mean index rises by 0.2125 from 656 to 486 nm, for an Abbe number of 6.2, which doesn't count, since the crystal absorbs at or near those wavelengths.", "Sunlight (AM1.5G) offers 9.3 mA/cm² above the band gap of 2.28 eV, of which a film 500 nm thick on a mirror, with no reflection at its front, absorbs 8.1. With only the radiative loss of a perfect absorber with that gap, a film's efficiency would be 14.8%.", "Without the coupling, by the same functional and shift, absorption would reach 1 per μm at 2.64 eV, which is 0.07 eV above its band gap of 2.57 eV; the spread between polarisations would be 0.17 eV; the index at 589 nm would be 2.28; a film's efficiency would be 10.0%."]}, "run_times": {"this_property": ["r²SCAN single point (16 atoms, 20 k-points): 25 s on 4 vCPUs (AMD EPYC).", "r²SCAN single point (16 atoms, 75 k-points): 23 s on 16 vCPUs (AMD EPYC).", "r²SCAN single point with band energies (16 atoms, 20 k-points, bands at 64 k-points): 30 s on 16 vCPUs (AMD EPYC).", "r²SCAN single point with band energies (16 atoms, 20 k-points, bands at 15 k-points): 39 s on 4 vCPUs (AMD EPYC).", "HSE06 single point with band energies (16 atoms, 20 k-points, bands at 5 k-points): 80 s on 32 vCPUs (AMD EPYC).", "r²SCAN+SOC single point with band energies (16 atoms, 20 k-points, with a search for the band edges over many further k-points): 38 s on 16 vCPUs (AMD EPYC).", "r²SCAN+SOC single point with independent-particle optics (16 atoms, 40 k-points, 320-point k-mesh for the optics, 198 empty bands): 44 min on 32 vCPUs (AMD EPYC).", "r²SCAN single point with independent-particle optics (16 atoms, 40 k-points, 320-point k-mesh for the optics, 99 empty bands): 6.7 min on 16 vCPUs (AMD EPYC).", "r²SCAN single point with independent-particle optics (16 atoms, 40 k-points, 99 empty bands): 41 min on 4 vCPUs (AMD EPYC).", "Together these used 29 vCPU-hours."]}}